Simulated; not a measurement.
{"formula": "Rb2Nd2NpS6", "space_group": "C2/m", "property": "band gap", "method": {"name": "HSE06, without phonons or spin–orbit coupling", "program": "Our DFT code (and our DFT code for the ground state's spin–orbit coupling)", "known_error": "We have no test on such magnets, and in our tests on four magnetic dioxides of actinides HSE06 missed the measured gap by 0.3 eV on average."}, "notes": ["Whether the gap is direct is judged in the zone of the magnetic cell, which is twice as large as the crystal's primitive cell and folds its bands.", "Real 4f levels can lie within the gap, and absorb light below it.", "Spin–orbit coupling, which is left out, splits a partly filled f shell, and may change this gap markedly.", "The remaining notes are on the crystal's structure and ground state.", "Nd is calculated as trivalent, with its 4f electrons held in the core, so their moment and levels are left out. Its PAW file is pslibrary's, regenerated with an added f projector that was set by agreement with VASP.", "A partly filled 5f shell has several states in r²SCAN, and a calculation can end in one that is up to 0.1 eV per atom above the lowest, with another gap and another ranking of the magnetic orders.", "The ground state's moments on neptunium are the spins alone, without the orbital moments that spin–orbit coupling brings. The real moments on neptunium, and their order, may be quite different, or they may vanish.", "r²SCAN puts the filled 5f levels of neptunium too high and the empty ones too low, so the real gap may be much wider than r²SCAN's.", "r²SCAN+rVV10 can choose the wrong magnetic order, or give one to a crystal that really has none."], "caution": "The crystal's structure or ground state is in some doubt; see the notes after the results.", "structure": {"cell": {"a": 7.15, "b": 12.305, "c": 8.1, "beta": 107.44}, "sites": [["Rb", "4g", 0, 0.1705, 0], ["Nd", "4h", 0, 0.3342, 0.5], ["Np", "2c", 0, 0, 0.5], ["S", "4i", 0.251, 0, 0.3079], ["S", "8j", 0.2243, 0.1607, 0.6921]], "relaxed_in": "r²SCAN+rVV10", "starting_structure": "a calculated one from the Alexandria database"}, "values": {"band_gap_eV": 2.94, "gap_type": "indirect, but nearly direct", "least_direct_gap_eV": 2.96, "band_gap_with_spin_orbit_eV": null}, "ground_state": {"method": "r²SCAN+rVV10", "program": "Our DFT code, and our DFT code for spin–orbit coupling", "energy_above_hull_meV_per_atom": 22, "band_gap_eV": 1.5, "band_gap_with_spin_orbit_eV": 1.34, "magnetic_order_without_4f_moments": "antiferromagnetic", "kind_of_order_is_decided_in_this_method": false}, "notes_on_the_results": {"notes": ["HSE06 with spin–orbit coupling isn't set up here for magnets. The change that the coupling makes in r²SCAN+rVV10 would leave a gap of 2.78 eV, but what it does to this partly filled shell there needn't hold in HSE06.", "The remaining notes are on the crystal's structure and ground state.", "The magnetic order is undecided, since the lowest states are too close to rank with confidence. The spins lie 7.1 Å or more apart and hardly couple, so they would be paramagnetic at all but the lowest temperatures.", "The gap depends on the order: in r²SCAN+rVV10 and on the same k-points, another state, with a net moment of 3.0 μB per formula unit, has a gap that is 0.10 eV narrower.", "The earlier builds can't add it with PAW files that hold 4f electrons in the core. The runs started from the ground state's moments, but not from its filling of the f orbitals, and may have ended in another. The two runs' gaps are 1.42 eV with the coupling and 1.58 eV without it, and the gap that is given adds that change to the ground state's own. The run with the coupling was started afresh, and also from the state without it. The starts ended within 0.1 meV per atom of each other, and the first is given."]}, "run_times": {"this_property": ["Our DFT code, HSE06 single point with band energies, 2 runs (22 atoms, 12 k-points, bands at 3 k-points, spin-polarised): 3.9 to 7.3 min each on 32 vCPUs.", "Our DFT code, PBEsol+U single point, 2 runs (22 atoms, 4 k-points, spin-polarised): 8 to 19 s each on 4 vCPUs (AMD EPYC).", "Our DFT code, PBEsol+U single point (22 atoms, 4 k-points, spin-polarised): 34 s on 16 vCPUs (AMD EPYC).", "Our DFT code, PBEsol+U search for the lowest filling of the orbitals (22 atoms, 4 k-points, spin-polarised, light settings): 60 s on 4 vCPUs (AMD EPYC).", "Together these used 6.2 vCPU-hours."]}}